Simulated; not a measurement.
{"formula": "LaMgRh", "space_group": "Pnma", "property": "optical response and colour of a metal", "method": {"name": "r²SCAN", "program": "dft", "known_error": "In our tests on 21 metals, its reflectance near 633 nm missed the measured one by 4 percentage points in the median, but by 19 to 28 in copper, TiN and AuAl₂, and in an earlier test by 38 in VN."}, "notes": ["The spectrum is that of independent particles, without local fields or spin–orbit coupling. The free electrons' damping isn't calculated, but taken as 0.1 eV. The transitions between bands are smeared by 0.1 eV, and their lifetimes, which would smooth peaks and dips, are left out.", "A reflectance is a flat surface's at normal incidence, and the colour is that of its mirror reflection in daylight. They and ε are means over polarisations. The film is free-standing and has that mean ε, and the sunlight is AM1.5G. The sphere is far smaller than the wavelength, and a value for a range is a mean over photon energy.", "r²SCAN misplaces the f levels of La, so the transitions from or to them are unreliable.", "The lowest plasmon is taken as the first energy at which ε₁ rises through zero with an ε₂ under 2, or under 5 if that zero is sharp. The strongest peak of energy loss can lie far higher. Over 8 eV ε₁ often grazes zero, so the plasmon can be many eV wide, and another zero could have counted. Its energy hasn't been tested against measurement."], "structure": {"cell": {"a": 7.669, "b": 4.172, "c": 16.936}, "sites": [["La", "4c", 0.0485, 0.25, 0.2196], ["La", "4c", 0.167, 0.25, 0.4387], ["Mg", "4c", 0.1335, 0.25, 0.6479], ["Mg", "4c", 0.4946, 0.25, 0.5633], ["Rh", "4c", 0.2439, 0.25, 0.0616], ["Rh", "4c", 0.2552, 0.25, 0.8138]], "relaxed_in": "r²SCAN", "starting_structure": "a measured one from the Crystallography Open Database"}, "values": {"unscreened_plasma_energy_of_free_electrons_eV": 2.52, "least_unscreened_plasma_energy_over_polarisations_eV": 1.91, "polarisation_of_plasmon_and_onset": "along b", "lowest_plasmon_eV": 11.93, "interband_onset_eV": null, "reflectance_percent": {"450 nm": 54, "550 nm": 54, "633 nm": 52, "650 nm": 52}, "permittivity_at_633_nm": {"ε1": 1.1, "ε2": 20}, "interband_ε2": {"0.5 eV": 76, "0.75 eV": 53, "1 eV": 42, "1.25 eV": 29, "1.5 eV": 23, "2 eV": 20, "3 eV": 15, "5 eV": 5.9}, "colour_CIELAB": {"L*": 78, "a*": -1, "b*": -1, "C*": 1}, "sunlight_absorbed_by_an_opaque_piece_percent": 41, "daylight_through_a_10_nm_film_percent": 23, "width_of_hyperbolic_range_eV": 0.0, "absorption_of_a_small_sphere_in_water_um2_per_um3": {"400 to 700 nm": 15, "700 to 1350 nm": 5.5}, "mean_interband_ε2_from_800_to_2500_nm": 42}, "ground_state": {"method": "r²SCAN", "program": "dft", "energy_above_hull_meV_per_atom": 0, "magnetic_order": "none"}, "notes_on_the_results": {"notes": ["The free electrons' plasma energy is 2.52 eV (2.5 along a, 3.0 along b and 1.9 along c). The plasmon is given for light polarised along b, where the crystal conducts best. With the transitions between bands, the lowest plasmon lies at 11.93 eV, where that polarisation's ε₁ rises through zero and ε₂, with the free electrons' part, is 0.89.", "For light polarised along b, the ε₂ of the transitions between bands is already over 1 at 0.3 eV, the lowest energy that is looked at, so no onset is given. A clear window, in which it stays under 1 just above the plasmon, is looked for only where the plasmon lies under 5 eV.", "At 633 nm, by axis, ε is 1.7 + 15i along a, −0.57 + 23i along b and 2.0 + 22i along c. Depending on the polarisation, it reflects 47% along a, 56% along b and 54% along c, a contrast of 9 points.", "The absorption of a small sphere of it in water has no strong, clear peak between 0.5 and 5 eV, but rises to 89 μm² per μm³ by 5 eV. The sphere's plasmon needs ε₁ near −3.5 and a small ε₂.", "From 1.46 eV to 2.83 eV, ε₁ is negative for one polarisation and positive for another, and that is the widest of several such stretches. But to count as hyperbolic it has to be larger in size than ε₂ in both, and no such range is 0.05 eV wide. Within that stretch it comes nearest at 2.24 eV, where ε is 1.7 + 15i along a, −3.8 + 22i along b and 0.17 + 21i along c."]}, "run_times": {"this_property": ["r²SCAN single point with independent-particle optics (24 atoms, 112 k-points, 288 empty bands): 1.9 h on 16 vCPUs (AMD EPYC)."]}}